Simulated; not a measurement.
{"formula": "CaPt6CuB2", "space_group": "P6/mmm", "property": "electric field gradients and quadrupole couplings", "method": {"name": "r²SCAN", "program": "dft", "known_error": "These runs use's own PAW data, which differ from the ground state's."}, "notes": ["The gradients are for atoms at rest. Vzz is the tensor's principal value of largest size. A coupling is the size of eQVzz/h, for the isotope's tabulated quadrupole moment Q (Stone, IAEA, INDC(NDS)-0833, 2021).", "Spin–orbit coupling is left out, which can move the gradients at and beside Pt. In our tests it moved some heavy elements' by next to nothing, and Bi's in Bi₂Se₃ by over half.", "We haven't compared a gradient at Pt with measurement, so the known error doesn't cover it."], "caution": "Some of these results are doubtful; see the notes after them.", "values": {"sites": {"Ca": {"Vzz_1e21_V_per_m2": 0.94, "asymmetry": 0.0, "isotope": "43Ca", "quadrupole_coupling_size_MHz": 0.932, "highest_NQR_line_MHz": 0.2}, "Pt": {"Vzz_1e21_V_per_m2": -10.5, "asymmetry": 0.01, "Vzz_axis": "at right angles to c"}, "Cu": {"Vzz_1e21_V_per_m2": 6.87, "asymmetry": 0.0, "isotope": "63Cu", "quadrupole_coupling_size_MHz": 36.6, "highest_NQR_line_MHz": 18.3}, "B": {"Vzz_1e21_V_per_m2": -0.18, "asymmetry": 0.0, "isotope": "11B", "quadrupole_coupling_size_MHz": 0.174, "highest_NQR_line_MHz": 0.087}}}, "structure": {"cell": {"a": 5.501, "c": 5.571}, "sites": [["Ca", "1a", 0, 0, 0], ["Pt", "6i", 0.5, 0, 0.2615], ["Cu", "1b", 0, 0, 0.5], ["B", "2c", "1/3", "2/3", 0]], "relaxed_in": "r²SCAN", "starting_structure": "a calculated one, made by putting other elements into a structure from the Materials Project or the Crystallography Open Database and relaxing it with the learned potential PET-OMat"}, "ground_state": {"method": "r²SCAN", "program": "dft", "energy_above_hull_meV_per_atom": 48, "magnetic_order": "none"}, "notes_on_the_results": {"notes": ["At Pt, a coarser mesh of k-points changes the gradient by 6%.", "Among the atoms of Pt, Vzz lies along 3 different directions.", "By Löwdin's projections in the DFT code, Pt's d orbitals hold 8.92 electrons, and dxy + dx²−y² − (dxz + dyz)/2 − dz² is +0.17, with z along the axis of Vzz. These counts move charge from anions to cations, so they compare only between sites with like neighbours, and to about 0.03 electron. A positive imbalance makes Vzz more positive, but uneven p orbitals, which aren't counted, often outweigh it.", "The gradient at Pt is what is left of large parts that cancel.", "At Ca, Cu and B, a coarser mesh of k-points may change the gradient by up to a quarter, or by 0.04 × 10²¹ V/m² where it is small."]}, "run_times": {"this_property": ["r²SCAN single point with electric field gradients (10 atoms, 15×15×15 k-mesh): 65 s on 4 vCPUs (Intel Xeon).", "r²SCAN single point with electric field gradients on a coarser k-mesh as a check (10 atoms, 12×12×12 k-mesh): 27 s on 4 vCPUs (Intel Xeon).", "r²SCAN single point (10 atoms, 9×9×9 k-mesh): 20 s on 4 vCPUs (AMD EPYC).", "Together these used 7.5 vCPU-minutes."]}}